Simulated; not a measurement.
{"material": "amorphous B₄₁N₃₇H₂₂ at 2.014 g/cm³", "family": "covalent amorphous films", "design": {"base": "B", "second": "N", "second_percent": 37, "third": "H", "third_percent": 22, "fourth": null, "fourth_percent": 0, "packing": 66}, "nominal_atomic_percent": {"B": 41.0, "H": 22.0, "N": 37.0}, "method": "One cell of this glass, which learned potentials quenched from the melt and DFT then relaxed. One cell's values scatter about the glass's. Springs hindered gas molecules from forming while it was hot, and where there is Si they also hinder any O from bonding to C or H. The density is an input. So fast a quench leaves far more dangling bonds than a real film has, and the composition may really crystallise or unmix. VASP then calculated the cells in r²SCAN+rVV10 at one k-point, without spin. A cell counts as relaxed if no force is over 0.15 eV/Å. A learned potential proposes how the ions follow a strain or a field, and directions in which it slides are pinned. That can leave one cell's modulus a fifth too high. The moduli are Voigt's averages, an upper bound. Neighbours are counted within 0.4 Å of the sum of their covalent radii but not across four-membered rings, and their means are over the atoms other than hydrogen. The mean bond length averages each kind of bond's median, and leaves out bonds to hydrogen. The formation energy is from the elements' crystals and molecules, whose runs had their own cutoff and k-meshes, with no correction. The electrons' responses are plain r²SCAN's. The spectrum is of independent electrons on a finer mesh, with the empty bands raised by HSE06's shift. The index is at 633 nm, from ε∞ in a finite field, with that spectrum's dispersion. A defect's absorption can pull a cell's index below √ε∞.", "check_against_measurements": {"summary": "Against measurements on deposited films, at their measured densities, this method's mean error, and its root-mean-square error in a change, were: Young's modulus 15% high and 31% (9 cases, and 4 with no value); index 31% high and 76% (10 cases, and 7 with no value); dielectric constant κ 4% low and 23% (13 cases, and 1 with no value). Over amorphous materials of all sorts, they were 1% high and 2% for 50 bond lengths, and 1% high and 13% for 53 coordination numbers. The index did no better than predicting no change. No formation energy or thermal conductivity was compared.", "properties": {"Young's modulus": {"bar": "missed, with an error in a change of 31%, against a bar of 22% and 143% for predicting no change", "least_change_taken_as_resolved": "37%"}, "dielectric constant κ": {"bar": "missed, with an error in a change of 23%, against a bar of 15% and 40% for predicting no change", "least_change_taken_as_resolved": "27%"}, "mean bond length": {"bar": "missed, with an error in a change of 2.7% among films, against a bar of 2% and 22% for predicting no change", "least_change_taken_as_resolved": "4%"}, "mean coordination number": {"bar": "missed, with an error in a change of 13% (15% among films), against a bar of 10% and 69% for predicting no change", "least_change_taken_as_resolved": "17%"}}, "failed": {"refractive index": "an error in a change of 76%, against a bar of 3.5% and 18% for predicting no change"}}, "atoms_in_the_cell": {"B": 48, "H": 26, "N": 44}, "density_g_per_cm3": 2.014, "youngs_modulus_gpa": 124.745, "mean_coordination": 3.207, "mean_bond_length_angstrom": 1.477, "formation_energy_ev_per_atom": -0.682, "pressure_gpa": 2.308, "bulk_modulus_gpa": 97.177, "shear_modulus_gpa": 48.499, "hse06_gap_between_levels_at_gamma_ev": 0.442, "failures": ["It gave no response to a field. Its gap in r²SCAN is under 0.25 eV, which is too narrow for a finite field."], "structure_from_the_learned_potential": {"cubic_cell_side_angstrom": 9.857, "positions_angstrom": {"B": [[4.235, 4.085, 1.791], [2.115, 5.308, 7.972], [8.333, 7.682, 2.532], [7.636, 6.006, 6.224], [4.488, 7.675, 9.677], [3.009, 5.191, 5.295], [2.438, 7.434, 4.545], [2.962, 3.226, 6.891], [2.598, 9.227, 6.543], [1.147, 4.178, 2.534], [9.073, 8.593, 8.371], [7.658, 9.819, 1.012], [4.135, 7.216, 6.232], [2.337, 7.695, 2.139], [4.029, 3.072, 5.013], [5.878, 3.488, 3.63], [1.96, 9.462, 2.669], [3.858, 3.923, 9.107], [3.677, 2.074, 0.374], [3.035, 9.601, 0.302], [5.805, 0.019, 2.847], [1.43, 1.47, 9.153], [6.808, 6.442, 3.874], [8.669, 7.724, 4.918], [5.344, 5.201, 5.379], [5.589, 0.976, 4.212], [0.374, 0.049, 5.49], [6.975, 4.153, 1.422], [0.672, 1.768, 3.642], [2.969, 6.034, 0.465], [7.675, 4.887, 8.678], [9.548, 2.894, 8.311], [0.915, 6.947, 9.06], [2.247, 5.379, 2.92], [9.798, 6.055, 1.365], [0.144, 6.539, 6.829], [9.016, 8.116, 0.188], [9.528, 2.325, 5.914], [7.298, 0.307, 8.456], [6.301, 5.622, 2.427], [5.366, 2.203, 8.106], [0.047, 3.893, 9.834], [6.137, 6.755, 7.913], [7.242, 1.915, 2.448], [5.484, 5.583, 0.136], [0.63, 0.767, 7.82], [9.238, 3.45, 2.044], [9.507, 0.027, 9.377]], "H": [[5.314, 8.864, 2.471], [3.77, 1.051, 5.42], [0.934, 4.71, 6.29], [6.064, 0.538, 5.244], [9.236, 6.011, 3.379], [1.497, 1.301, 1.847], [6.129, 0.799, 6.931], [5.489, 2.988, 7.204], [5.31, 8.65, 7.323], [2.969, 2.444, 2.265], [0.927, 8.335, 7.328], [8.879, 9.506, 4.128], [3.453, 9.775, 7.172], [9.055, 3.379, 5.559], [7.741, 9.018, 6.693], [5.802, 6.25, 1.429], [3.074, 2.064, 7.089], [4.664, 9.614, 8.83], [3.569, 4.643, 2.694], [3.443, 1.379, 3.892], [0.313, 9.811, 0.516], [7.292, 2.362, 4.535], [6.204, 3.683, 9.479], [6.058, 7.945, 6.068], [3.872, 7.167, 0.711], [7.455, 5.357, 1.86]], "N": [[2.079, 8.259, 3.468], [2.152, 6.217, 9.075], [6.865, 0.628, 2.034], [6.634, 5.852, 5.213], [7.189, 5.797, 7.634], [2.999, 4.174, 7.996], [2.406, 5.986, 4.294], [4.189, 5.823, 5.952], [2.426, 8.92, 1.387], [7.632, 7.624, 3.858], [9.276, 6.591, 2.549], [2.38, 6.334, 1.788], [0.002, 6.944, 0.266], [1.244, 9.73, 6.648], [0.155, 4.58, 1.294], [1.448, 0.917, 2.792], [5.727, 4.183, 2.333], [4.602, 2.665, 9.228], [0.237, 1.42, 4.936], [5.447, 7.74, 6.871], [8.9, 4.152, 8.748], [6.081, 0.954, 7.939], [0.321, 7.613, 7.841], [1.102, 5.483, 6.922], [4.078, 4.917, 0.408], [2.648, 1.114, 0.008], [6.633, 4.576, 9.806], [5.463, 6.778, 9.15], [5.169, 3.909, 4.78], [9.345, 8.987, 4.87], [0.706, 2.74, 9.355], [0.402, 3.048, 2.962], [4.129, 1.602, 4.629], [7.833, 9.052, 7.697], [7.92, 3.051, 1.796], [2.85, 3.726, 5.53], [6.613, 2.236, 3.772], [4.144, 8.994, 9.447], [9.576, 1.93, 7.271], [8.904, 6.618, 5.855], [3.722, 2.698, 1.643], [8.174, 8.478, 1.327], [8.088, 0.617, 9.647], [2.999, 7.997, 5.823]]}}, "structure_relaxed_by_dft": {"cubic_cell_side_angstrom": 9.857, "positions_angstrom": {"B": [[4.285, 4.04, 1.782], [2.116, 5.241, 7.93], [8.313, 7.627, 2.545], [7.547, 6.106, 6.314], [4.729, 7.92, 0.119], [2.999, 5.181, 5.267], [2.406, 7.432, 4.488], [3.024, 3.191, 6.818], [2.489, 9.183, 6.575], [1.141, 4.151, 2.48], [8.96, 8.464, 8.413], [7.634, 9.736, 1.021], [4.025, 7.22, 6.256], [2.372, 7.681, 2.03], [4.125, 3.152, 4.892], [6.254, 3.663, 3.718], [1.872, 9.43, 2.591], [3.882, 3.911, 9.074], [3.659, 2.049, 0.351], [3.023, 9.661, 0.286], [5.944, 9.852, 2.99], [1.388, 1.536, 9.082], [6.805, 6.386, 3.96], [8.663, 7.682, 4.919], [5.318, 5.248, 5.455], [5.753, 1.087, 4.274], [0.322, 0.041, 5.464], [6.977, 4.073, 1.423], [0.607, 1.748, 3.615], [2.839, 5.791, 0.444], [7.619, 4.985, 8.727], [9.498, 2.979, 8.251], [0.885, 6.866, 9.087], [2.194, 5.394, 2.891], [9.807, 6.022, 1.409], [0.122, 6.495, 6.842], [8.873, 7.947, 0.134], [9.482, 2.352, 5.867], [7.249, 0.25, 8.418], [6.662, 5.077, 2.934], [5.412, 2.212, 8.114], [9.853, 3.932, 9.812], [6.003, 6.832, 7.994], [7.288, 1.887, 2.461], [5.495, 5.722, 0.321], [0.613, 0.84, 7.777], [9.21, 3.397, 2.053], [9.482, 0.027, 9.314]], "H": [[5.388, 8.842, 2.676], [3.643, 1.092, 4.869], [0.918, 4.675, 6.245], [6.05, 0.632, 5.358], [9.221, 5.946, 3.385], [1.36, 1.263, 1.791], [6.148, 0.87, 6.874], [5.586, 3.054, 7.261], [5.105, 8.679, 7.404], [2.783, 2.555, 2.114], [0.906, 8.273, 7.417], [8.961, 9.407, 4.015], [3.284, 9.569, 7.372], [9.041, 3.415, 5.5], [7.804, 9.106, 6.63], [5.614, 6.114, 1.425], [3.261, 2.029, 6.971], [4.652, 9.734, 8.822], [3.681, 4.63, 2.677], [3.92, 1.756, 3.398], [0.269, 9.829, 0.469], [7.58, 2.265, 4.511], [6.17, 3.832, 9.47], [5.928, 7.997, 6.171], [4.442, 7.631, 1.228], [7.567, 5.148, 2.031]], "N": [[2.102, 8.239, 3.376], [2.124, 6.123, 9.073], [6.934, 0.567, 2.092], [6.517, 6.043, 5.351], [7.08, 5.873, 7.703], [3.014, 4.11, 7.949], [2.397, 5.981, 4.251], [4.103, 5.835, 5.984], [2.345, 8.915, 1.296], [7.626, 7.575, 3.872], [9.29, 6.559, 2.582], [2.407, 6.305, 1.733], [0.006, 6.886, 0.294], [1.195, 9.788, 6.618], [0.122, 4.552, 1.296], [1.311, 0.865, 2.732], [5.735, 3.989, 2.269], [4.611, 2.637, 9.211], [0.151, 1.406, 4.906], [5.29, 7.783, 6.945], [8.851, 4.232, 8.727], [6.084, 0.962, 7.893], [0.297, 7.549, 7.875], [1.091, 5.438, 6.892], [4.015, 4.856, 0.372], [2.591, 1.144, 9.824], [6.637, 4.668, 0.016], [5.429, 6.896, 9.261], [5.241, 3.989, 4.769], [9.388, 8.923, 4.804], [0.651, 2.803, 9.308], [0.36, 3.052, 2.99], [4.268, 1.731, 4.373], [7.776, 8.996, 7.638], [7.954, 2.928, 1.672], [2.902, 3.704, 5.467], [6.801, 2.233, 3.848], [4.254, 9.182, 9.574], [9.532, 1.99, 7.225], [8.856, 6.621, 5.913], [3.66, 2.672, 1.616], [8.125, 8.386, 1.33], [8.006, 0.523, 9.629], [2.911, 8.006, 5.787]]}}, "run_times": ["melt and quenches on learned NEPs in LAMMPS, and an anneal on PET-MAD-S 1.6, 6 runs (118 atoms): 4,817 to 7,214 s each on 4 vCPUs (AMD EPYC).", "r²SCAN+rVV10 relaxation in VASP, 5 runs (118 atoms): 413 to 810 s each on 16 vCPUs (AMD EPYC, Intel Xeon).", "r²SCAN response to a field in VASP, with no result: 67 s on 16 vCPUs (AMD EPYC).", "r²SCAN+rVV10 elastic constants in VASP, 5 runs (118 atoms): 657 to 1,017 s each on 16 vCPUs (AMD EPYC, Intel Xeon).", "HSE06 levels in VASP, 3 runs (118 atoms): 47 to 237 s each on 16 vCPUs (AMD EPYC, Intel Xeon).", "r²SCAN optical spectrum in VASP, 3 runs (118 atoms): 279 to 314 s each on 16 vCPUs (AMD EPYC, Intel Xeon).", "r²SCAN response to a field in VASP, 2 runs (118 atoms): 796 to 971 s each on 16 vCPUs (AMD EPYC).", "r²SCAN+rVV10 force constants in VASP, 2 runs (118 atoms): 446 to 737 s each on 16 vCPUs (AMD EPYC, Intel Xeon).", "r²SCAN response to a field in VASP (again, by damped steps, as the Born charges had missed their sum rule) (118 atoms): 3,257 s on 16 vCPUs (AMD EPYC)."]}